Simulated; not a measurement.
{"formula": "MoIr", "space_group": "Pmma", "property": "core-level shift in X-ray photoemission", "of": {"line": "Ir 4f", "reference": "iridium, in space group 225"}, "method": {"name": "r²SCAN without spin–orbit coupling, with a core electron lifted to the Fermi level on one atom in a supercell of 32 atoms, and the valence electrons relaxed (ΔSCF). Our own script subtracts the reference crystal's result", "program": "VASP 6.6.1", "known_error": "In our tests on 43 lines of metals it missed the measured shifts by 0.3 eV on average, and Pd's and Pt's in intermetallics were about 0.6 too high."}, "notes": ["A positive shift is a higher binding energy than the reference's. The initial-state part is from the level's depth in the ground state, and the screening part is positive where the hole is screened less well than in the reference. Satellites, vibrations and surfaces are left out.", "The level's depth is from the crystal's own cell, and the screening part from two runs of the supercell with the same settings, with the hole and without. There the hole's atom is a species of its own, and the others may have softer PAW files.", "The reference was calculated at its measured structure."], "values": {"binding_energy_from_the_fermi_level_eV": 60.32, "binding_energy_shift_eV": -0.48, "initial_state_part_eV": -0.64, "screening_part_eV": 0.16, "counted_from": "the Fermi level", "reference_counted_from": "the Fermi level"}, "structure": {"cell": {"a": 4.43, "b": 2.76, "c": 4.819}, "sites": [["Mo", "2e", 0.25, 0, 0.1707], ["Ir", "2f", 0.25, 0.5, 0.6756]], "relaxed_in": "r²SCAN", "starting_structure": "a measured one from the Crystallography Open Database"}, "ground_state": {"method": "r²SCAN", "program": "our DFT code", "energy_above_hull_meV_per_atom": 0, "magnetic_order": "none"}, "run_times": {"this_property": ["VASP, r²SCAN ground state with its core levels, 2 runs: 13 s (1 atom, 24×24×24 k-mesh) and 2.3 min (4 atoms, 3,520 k-points) on 16 vCPUs (AMD EPYC).", "VASP, r²SCAN ΔSCF core-level binding energy from a ground state and a core-hole run, 2 runs (4×4×4 k-mesh): 4.0 min (27 atoms) and 11 min (32 atoms) on 16 vCPUs (Intel Xeon).", "Together these used 4.7 vCPU-hours.", "Its runs, timed or not, include those on its reference."]}}